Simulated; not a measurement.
{"formula": "La2FeC4", "space_group": "Ibam", "property": "relaxed structure and formation energy", "method": {"name": "r²SCAN", "program": "dft", "known_error": "On magnetic metals in our tests, it missed measured formation enthalpies by 0.08 eV per atom and volumes by 2% on average. Its competing phases and elements may have used any of our builds. Put on one zero, their energies agreed within 0.13 meV per atom in nine of ten, but about one magnetic run in fifty ended in another state."}, "notes": ["A learned potential took the relaxation's first steps, and DFT finished it. No distortion of lower symmetry was looked for, except any that an order of spins or orbitals brings, so the crystal may be unstable against one.", "The hull is built from a list of measured and predicted phases of these elements, in the same method. Most of those were relaxed by a learned potential and then loosely by DFT, which in a few left the potential's cell as it was.", "In our tests the cohesive energies of 22 transition metals missed by 0.4 eV per atom on average, and a compound carries its elements' errors in proportion.", "The states at the Fermi level are averaged over about 0.1 eV.", "A label such as C1 counts that element's sites, in the structure's order.", "The formation energy is relative to double hcp La, ferromagnetic bcc Fe and graphite.", "Our list of phases has no other structure of this formula, so none was compared.", "r²SCAN puts the magnetic metals Cr, Fe and Co too low in energy beside many of their compounds, so one that has been made can seem unstable, most of all where that element is among its competing phases. In our tests, the formation energies of CoSb, Co₂P, Zr₂Co, HfCo₂, FeGe, FeSi and Cr₃Si lay about 0.1 to 0.2 eV per atom above measured ones, but those of Pt's alloys with Cr or Fe (CrPt₃, FePt, FePt₃ and Fe₃Pt) lay about as far below.", "r²SCAN can give a metal moments that are too large, or that the real one lacks, and can choose the wrong order."], "values": {"formation_energy_eV_per_atom": -0.217, "energy_above_hull_meV_per_atom": 60, "cohesive_energy_eV_per_atom": 6.36, "band_gap_eV": 0.0, "states_at_fermi_level_per_eV_per_atom": 0.39, "unenhanced_sommerfeld_coefficient_mJ_per_K2_per_mol_of_atoms": 0.92, "density_g_per_cm3": 5.93, "volume_Å3_per_atom": 15.26, "magnetic_order": "antiferromagnetic", "kind_of_order_is_decided_in_this_method": true, "net_moment_μB_per_formula_unit": 0.0, "dimensions_of_bonding": 3, "is_polar": false, "nearest_neighbours_Å": {"C–C": 1.35, "Fe–C": 2.0, "La–C": 2.58}, "neighbours": {"La": "9 C at 2.58 to 3.03 Å, 2 Fe at 3.24 Å and 7 La at 3.68 to 4.05 Å", "Fe": "4 C at 2.00 Å, 2 Fe at 2.66 Å and 4 La at 3.24 Å", "C1": "1 C at 1.35 Å, 2 Fe at 2.00 Å and 4 La (1 at 2.70, 1 at 2.91 and 2 at 3.03 Å)", "C2": "1 C at 1.35 Å and 5 La at 2.58 to 2.80 Å"}, "lowest_mixture_of_other_formulas": [{"formula": "LaC2", "space_group": "C2/c", "share_of_atoms": 0.857, "formation_energy_eV_per_atom": -0.324, "structure_is_from": "Alexandria"}, {"formula": "Fe", "share_of_atoms": 0.143}], "energy_above_that_mixture_meV_per_atom": 60}, "structure": {"cell": {"a": 7.622, "b": 10.551, "c": 5.314}, "sites": [["La", "8j", 0.1677, 0.3554, 0], ["Fe", "4a", 0, 0, 0.25], ["C", "8j", 0.1624, 0.0795, 0], ["C", "8j", 0.1683, 0.6176, 0]], "relaxed_in": "r²SCAN", "before_relaxation": {"source": "a calculated one, made by putting other elements into a structure from the Materials Project or the Crystallography Open Database and relaxing it with the learned potential PET-OMat", "space_group": "Ibam", "cell": {"a": 7.546, "b": 10.632, "c": 5.261}, "sites": [["La", "8j", 0.1698, 0.356, 0], ["Fe", "4a", 0, 0, 0.25], ["C", "8j", 0.1575, 0.0773, 0], ["C", "8j", 0.1728, 0.6229, 0]]}}, "notes_on_the_results": {"notes": ["Through its 9 C, La shares faces with 4 La, edges with 7 La and 2 Fe, and corners with 2 La and 4 Fe. Through its 4 C, Fe shares edges with 4 La and 2 Fe, and corners with 8 La.", "The LaC₂ in the mixture lies 2 meV per atom below a measured form, which is in space group I4/mmm (COD 4124622).", "The relaxed crystal is itself among the listed phases, one built by analogy with a form of Tb₂FeC₄."]}, "run_times": {"relaxation_and_ground_state": ["The learned potential PET-OMat, first guess at the structure, which DFT may not use (14 atoms): 9 s on 4 vCPUs (Intel Xeon).", "r²SCAN single point, 2 runs (14 atoms): 14 s (45 k-points, spin-polarised) and 16 s (256 k-points, light settings) on 4 vCPUs (AMD EPYC).", "r²SCAN single point, 25 runs: from 9 s (14 atoms, 240 k-points, spin-polarised, light settings) to 43 s (28 atoms, 288 k-points, spin-polarised) on 16 vCPUs (AMD EPYC), summing to 8.7 min.", "r²SCAN relaxation, 7 runs: from 15 s (14 atoms, 192 k-points, 7 steps) to 60 s (28 atoms, 120 k-points, spin-polarised, 9 steps) on 16 vCPUs (AMD EPYC), summing to 3.9 min.", "r²SCAN single point with band energies (14 atoms, 576 k-points, bands at 228 k-points, spin-polarised): 77 s on 16 vCPUs (AMD EPYC).", "Together these used 3.7 vCPU-hours."]}}